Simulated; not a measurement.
{"formula": "Y2GeTe", "space_group": "R-3m", "property": "orbital make-up of the electronic states", "method": {"name": "r²SCAN+rVV10, with Löwdin's projections of the states", "program": "our DFT code", "known_error": "In our tests on 61 crystals, our DFT code and VASP agreed within 0.05 eV on a centre and 1 point on a share nine times in ten, but another choice of orbitals often changes a share by 10 to 60% of itself, and typically moves a centre by 0.1 eV, or by 0.3 for an early metal's d and 0.7 for a metal's p."}, "notes": ["Our DFT code projects the states on free atoms' orbitals, made orthogonal by Löwdin's method, and our own script averages over energy, so counts and shares are approximate.", "A shell's centre is the mean energy of the middle 80% of its filled states, over all its element's atoms, and its marks are the means around their 10% and 90% points. Its count includes its share of the bonds, so a formally empty shell has one too.", "Energies are from the Fermi level, and states are counted down to −17 eV. A shell may have gaps between its marks, so its centre is a mean and needn't be a level. Weight in a distant band can pull a mark far out, and the centre too.", "Densities of states are of both spins, and are converged to about 5%, except beside narrow peaks and in dips. Those at the Fermi level are averaged over about 0.1 eV, so beside a steep edge they take in its tail.", "The rest of the states lies in shells that aren't named, such as most elements' outer s, or in no orbital, as between the atoms. Most metals' empty p shells aren't projected on, so their neighbours' counts and shares take in part of that weight.", "The d shell of Y is wide enough to take in part of the neighbours' states, so its weight in the filled states and at the Fermi level can be too high.", "These states are calculated without spin–orbit coupling, which would split Te 5p."], "structure": {"cell": {"a": 4.23, "c": 21.238}, "sites": [["Y", "6c", 0, 0, 0.2603], ["Ge", "3a", 0, 0, 0], ["Te", "3b", 0, 0, 0.5]], "relaxed_in": "r²SCAN+rVV10", "starting_structure": "a calculated one from the Alexandria database"}, "values": {"filled_shells": {"Y 4d": {"electrons_per_atom": 2.0, "centre_eV": null, "lower_mark_eV": null, "upper_mark_eV": -0.7}, "Ge 4s": {"electrons_per_atom": 1.4, "centre_eV": -7.79, "lower_mark_eV": -8.2, "upper_mark_eV": -6.9}, "Ge 4p": {"electrons_per_atom": 3.3, "centre_eV": -1.34, "lower_mark_eV": -2.8, "upper_mark_eV": -0.6}, "Te 5s": {"electrons_per_atom": 1.7, "centre_eV": -11.76, "lower_mark_eV": -12.1, "upper_mark_eV": -11.2}, "Te 5p": {"electrons_per_atom": 4.6, "centre_eV": -3.4, "lower_mark_eV": -4.5, "upper_mark_eV": -2.0}}, "states_at_the_fermi_level_per_eV_per_atom": 0.11, "mean_states_per_eV_per_atom_in_ranges_from_the_fermi_level": {"−1.5 to 0 eV": 0.68, "−0.3 to 0 eV": 0.11, "0 to 0.3 eV": 0.11, "0 to 1.5 eV": 0.26}, "shares_at_the_fermi_level_percent": {"Y 4d": 59, "Ge 4p": 26, "Te 5p": 12, "the rest": 3}, "states_at_the_fermi_level_per_eV_per_atom_of_its_element": {"Y 4d": 0.12, "Ge 4s": 0.0, "Ge 4p": 0.11, "Te 5s": 0.0, "Te 5p": 0.051}}, "ground_state": {"method": "r²SCAN+rVV10", "program": "our DFT code", "energy_above_hull_meV_per_atom": 0, "magnetic_order": "none"}, "notes_on_the_results": {"notes": ["Part of Y 4d lies far down, among the s bands, which pull its lower mark down to −7.6 eV, and can pull its centre too, which comes out at −2.40 eV, so neither is given as a value.", "Within 1.5 eV of the Fermi level the density of states, per eV and atom and averaged over about 0.1 eV, is highest (1.21) at −1.00 eV. It stays above half of that from −1.38 to −0.58 eV. Within 1.5 eV of the Fermi level it is lowest (0.100) at +0.05 eV."]}, "run_times": {"this_property": ["Our DFT code, r²SCAN+rVV10 single point with density of states (4 atoms, 10×10×10 k-mesh, 18×18×18 k-mesh for the density of states): 15 s on 16 vCPUs (AMD EPYC)."]}}